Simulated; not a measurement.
{"formula": "AgBiSeF2", "space_group": "Cmcm", "property": "relaxed structure and formation energy", "method": {"name": "r²SCAN", "program": "dft", "known_error": "On oxides and halides in our tests, it missed measured formation enthalpies by 0.07 eV per atom and volumes by 1% on average. Its competing phases and elements may have used any of our builds. Put on one zero, their energies agreed within 0.13 meV per atom in nine of ten, but about one magnetic run in fifty ended in another state."}, "notes": ["A learned potential took the relaxation's first steps, and DFT finished it. No distortion of lower symmetry was looked for, except any that an order of spins or orbitals brings, so the crystal may be unstable against one.", "The values with spin–orbit coupling rest on a further run, with no atom moved. All the others leave it out. In our tests on four compounds of Pb, formation energies lay 0.12 eV per atom below measured enthalpies on average without the coupling, and 0.03 below with it.", "The hull is built from a list of measured and predicted phases of these elements, in the same method. Most of those were relaxed by a learned potential and then loosely by DFT, which in a few left the potential's cell as it was.", "In our tests the cohesive energies of 22 transition metals missed by 0.4 eV per atom on average, and a compound carries its elements' errors in proportion.", "Without spin–orbit coupling, which lowers free atoms of Tl, Pb, Bi and Po, the cohesive energy is too high.", "The formation energy is relative to fcc Ag, rhombohedral Bi, trigonal Se and F₂ molecules.", "Our list of phases has no other structure of this formula, so none was compared.", "r²SCAN puts Cu's and Ag's filled d levels too high, so such a compound's gap is typically 1 to 2 eV too narrow, and can close.", "With spin–orbit coupling a gap in r²SCAN is usually too narrow, so it needn't be nearer the real one than the gap without."], "structure": {"cell": {"a": 3.932, "b": 15.316, "c": 7.216}, "sites": [["Ag", "4a", 0, 0, 0], ["Bi", "4c", 0, 0.2597, 0.25], ["Se", "4c", 0, 0.8921, 0.25], ["F", "8f", 0, 0.3001, 0.5636]], "relaxed_in": "r²SCAN", "before_relaxation": {"source": "a calculated one from the Open Quantum Materials Database", "space_group": "Cmcm", "cell": {"a": 3.862, "b": 14.373, "c": 7.424}, "sites": [["Ag", "4a", 0, 0, 0], ["Bi", "4c", 0, 0.2515, 0.25], ["Se", "4c", 0, 0.8917, 0.25], ["F", "8f", 0, 0.3071, 0.561]]}}, "values": {"formation_energy_eV_per_atom": -1.402, "energy_above_hull_meV_per_atom": 104, "cohesive_energy_eV_per_atom": 3.29, "band_gap_eV": 2.12, "gap_is_direct": false, "least_direct_gap_eV": 2.45, "density_g_per_cm3": 6.63, "volume_Å3_per_atom": 21.73, "magnetic_order": "none", "formation_energy_with_spin_orbit_eV_per_atom": -1.309, "band_gap_with_spin_orbit_eV": 1.9, "least_direct_gap_with_spin_orbit_eV": 2.23, "dimensions_of_bonding": 3, "is_polar": false, "nearest_neighbours_Å": {"Bi–F": 2.35, "Ag–Se": 2.45}, "neighbours": {"Ag": "2 Se at 2.45 Å (180° apart)", "Bi": "6 F (2 at 2.35 and 4 at 2.55 Å) and 2 Se at 2.82 Å", "Se": "2 Ag at 2.45 Å (95° apart) and 2 Bi at 2.82 Å", "F": "3 Bi (1 at 2.35 and 2 at 2.55 Å)"}, "shortest_distances_of_other_pairs_Å": {"Ag–Ag": 3.61, "Bi–Bi": 3.93}, "lowest_mixture_of_other_formulas": [{"formula": "BiF3", "space_group": "Pnma", "share_of_atoms": 0.533, "formation_energy_eV_per_atom": -2.612, "structure_is_from": "the Materials Project"}, {"formula": "AgBiSe2", "space_group": "R-3m", "share_of_atoms": 0.267, "formation_energy_eV_per_atom": -0.322, "structure_is_from": "the Materials Project"}, {"formula": "Ag2Se", "space_group": "P2_12_12_1", "share_of_atoms": 0.2, "formation_energy_eV_per_atom": -0.132, "structure_is_from": "the Materials Project"}], "energy_above_that_mixture_meV_per_atom": 104}, "notes_on_the_results": {"notes": ["Through its 2 Se and 6 F, Bi shares faces with 2 Bi, and edges with 4 Bi. That count leaves out Ag.", "No moments survive from a start with parallel spins.", "The band gap is indirect, from Γ to the zone-boundary point k = (0, 1, 0). The least direct gap lies at a point near k = (0, 0.82, 0). Here k is in the reciprocal axes of the conventional cell."]}, "run_times": {"relaxation_and_ground_state": ["The learned potential PET-MAD, first guess at the structure, which DFT may not use (10 atoms): 11 s on 4 vCPUs (Intel Xeon).", "r²SCAN single point, 2 runs (10 atoms): 6 s (36 k-points) and 13 s (48 k-points, spin-polarised) on 4 vCPUs (AMD EPYC).", "r²SCAN relaxation (10 atoms, 48 k-points, 8 steps): 21 s on 4 vCPUs (AMD EPYC).", "r²SCAN relaxation (10 atoms, 200 k-points, 2 steps): 7 s on 16 vCPUs (AMD EPYC).", "r²SCAN single point with band energies, 3 runs (10 atoms, 48 k-points): from 8 s (bands at 16 k-points) to 19 s (bands at 86 k-points) on 4 vCPUs (AMD EPYC), summing to 38 s.", "r²SCAN+SOC single point with band energies, 2 runs (10 atoms, 36 k-points): 9 s (bands at 11 k-points) and 10 s (with a search for the band edges over many further k-points) on 16 vCPUs (AMD EPYC).", "Together these used 13 vCPU-minutes."]}}